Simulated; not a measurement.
{"formula": "BaMg3Pt2", "space_group": "C2/m", "property": "optical response and colour of a metal", "method": {"name": "r²SCAN", "program": "dft", "known_error": "In our tests on 21 metals, its reflectance near 633 nm missed the measured one by 4 percentage points in the median, but by 19 to 28 in copper, TiN and AuAl₂, and in an earlier test by 38 in VN."}, "notes": ["The spectrum is that of independent particles, without local fields or spin–orbit coupling. The free electrons' damping isn't calculated, but taken as 0.1 eV. The transitions between bands are smeared by 0.1 eV, and their lifetimes, which would smooth peaks and dips, are left out.", "A reflectance is a flat surface's at normal incidence, and the colour is that of its mirror reflection in daylight. They and ε are means over polarisations. The film is free-standing and has that mean ε, and the sunlight is AM1.5G. The sphere is far smaller than the wavelength, and a value for a range is a mean over photon energy.", "The lowest plasmon is taken as the first energy at which ε₁ rises through zero with an ε₂ under 2, or under 5 if that zero is sharp. The strongest peak of energy loss can lie far higher. Over 8 eV ε₁ often grazes zero, so the plasmon can be many eV wide, and another zero could have counted. Its energy hasn't been tested against measurement."], "structure": {"cell": {"a": 16.318, "b": 4.389, "c": 8.665, "beta": 115.83}, "sites": [["Ba", "4i", 0.1509, 0, 0.0753], ["Mg", "4i", 0.0342, 0, 0.3559], ["Mg", "4i", 0.32, 0, 0.5554], ["Mg", "4i", 0.4026, 0, 0.3146], ["Pt", "4i", 0.1798, 0, 0.6475], ["Pt", "4i", 0.4853, 0, 0.8341]], "relaxed_in": "r²SCAN", "starting_structure": "a calculated one from the Alexandria database"}, "values": {"unscreened_plasma_energy_of_free_electrons_eV": 3.09, "least_unscreened_plasma_energy_over_polarisations_eV": 2.36, "polarisation_of_plasmon_and_onset": "in the direction in which the crystal conducts best", "lowest_plasmon_eV": 8.24, "interband_onset_eV": null, "reflectance_percent": {"450 nm": 46, "550 nm": 62, "633 nm": 66, "650 nm": 66}, "permittivity_at_633_nm": {"ε1": -9.8, "ε2": 14}, "interband_ε2": {"0.5 eV": 79, "0.75 eV": 61, "1 eV": 40, "1.25 eV": 30, "1.5 eV": 22, "2 eV": 13, "3 eV": 7.9, "5 eV": 3.6}, "plasmonic_quality_−ε1/ε2_at_633_nm": 0.69, "colour_CIELAB": {"L*": 83, "a*": -3, "b*": 14, "C*": 14}, "sunlight_absorbed_by_an_opaque_piece_percent": 36, "daylight_through_a_10_nm_film_percent": 35, "width_of_hyperbolic_range_eV": 0.0, "absorption_of_a_small_sphere_in_water_um2_per_um3": {"400 to 700 nm": 28, "700 to 1350 nm": 4.9}, "mean_interband_ε2_from_800_to_2500_nm": 44}, "ground_state": {"method": "r²SCAN", "program": "dft", "energy_above_hull_meV_per_atom": 25, "magnetic_order": "none"}, "notes_on_the_results": {"notes": ["The free electrons' plasma energy is 3.09 eV (3.6 along b, 3.2 at 21° from c and 2.4 at 46° from a). The plasmon is given for light polarised in the direction in which the crystal conducts best. That polarisation's ε₁ first rises through zero at 6.67 eV, but with an ε₂ of 2.1 that is too damped to count as a plasmon. With such a loss a zero counts only if its width is under a fifth of its energy, and this one's width is 5.77 eV. The lowest zero that is sharp, or has little loss, is the plasmon at 8.24 eV.", "For light polarised in the direction in which the crystal conducts best, the ε₂ of the transitions between bands is already over 1 at 0.3 eV, the lowest energy that is looked at, so no onset is given. A clear window, in which it stays under 1 just above the plasmon, is looked for only where the plasmon lies under 5 eV.", "At 633 nm, depending on the polarisation, the reflectance runs from 61 to 70%, a contrast of 9 points.", "The absorption of a small sphere of it in water has no strong, clear peak between 0.5 and 5 eV, but rises to 129 μm² per μm³ by 5 eV. The sphere's plasmon needs ε₁ near −3.5 and a small ε₂.", "From 0.33 eV to 0.87 eV, ε₁ is negative for one polarisation and positive for another, and that is the widest of several such stretches. But to count as hyperbolic it has to be larger in size than ε₂ in both, and no such range is 0.05 eV wide. Within that stretch it comes nearest at 0.49 eV, where ε is −31 + 86i along b and 13 + 70i at 53° from a."]}, "run_times": {"this_property": ["r²SCAN single point with independent-particle optics (12 atoms, 225 k-points, 187 bands, k·p interpolation between the k-points): 2.2 min on 16 vCPUs (Intel Xeon)."]}}